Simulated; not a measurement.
{"formula": "SrSnTeO6", "space_group": "P312", "property": "point defect", "of": {"defect": "interstitial H"}, "method": {"name": "HSE06 supercell at one k-point, with the atoms held where r²SCAN left them after a search in PBEsol, and corrected for its size", "program": "VASP 6.6.1, with our DFT code for the band gap and the permittivities, and pydefect 0.10.1 for the correction", "known_error": "This sort of defect wasn't checked systematically, but donors' levels deeper than 0.1 eV were 0.3 eV from measured ones on average, and anion vacancies' 0.5 eV."}, "notes": ["Charges from +1 to −1 were calculated, in a supercell of 72 atoms whose images lie 10.6 Å apart. There, at one mean-value k-point, away from Γ, VASP relaxed ten defect structures with PBEsol, and then, with r²SCAN, the best at each charge that the defect held. A relaxation stops, often at its first step in the second functional, once it is predicted to gain under 4 meV more in the first or 8 meV in the second, and that gain is counted. One that runs out of steps may have up to 50 meV left. The size correction (after Kumagai and Oba) uses a static permittivity of 7.1 to 9.5 by axis.", "VASP then ran HSE06 on four of the defect's structures and on the perfect cell, with the atoms held. Those are the states that were stable in r²SCAN or might become so, and the hybrid hasn't tested any other charge. The valence-band top is the perfect cell's highest level, moved by r²SCAN's step from its k-point to the true top, and the gap of 4.6 eV is HSE06's by our DFT code. These values leave out spin–orbit coupling, which hardly changes the ground state's gap.", "Only its likeliest places were calculated, so a lower one may have been missed. Only the nearest neighbours are listed, so longer bonds may be left out.", "The remaining notes are on the crystal's structure and ground state.", "The gap in r²SCAN is typically 20 to 30% too narrow, by our tests."], "caution": "Some of these results are doubtful; see the notes after them.", "values": {"host_band_gap_eV": 4.59, "stable_charges": [1, -1], "further_charges_may_be_stable": true, "transition_levels": [{"charges": "+1/-1", "above_valence_band_eV": 3.79, "below_conduction_band_eV": 0.8}]}, "structure": {"cell": {"a": 5.319, "c": 5.368}, "sites": [["Sr", "1a", 0, 0, 0], ["Sn", "1d", "1/3", "2/3", 0.5], ["Te", "1f", "2/3", "1/3", 0.5], ["O", "6l", 0.3847, 0.0186, 0.705]], "relaxed_in": "r²SCAN", "starting_structure": "a calculated one, made by putting other elements into a structure from the Materials Project or the Crystallography Open Database and relaxing it with the learned potential PET-OMat"}, "ground_state": {"method": "r²SCAN", "program": "our DFT code", "energy_above_hull_meV_per_atom": 0, "magnetic_order": "none"}, "notes_on_the_results": {"notes": ["As the Fermi level rises through the gap, the defect's charge goes from +1 to −1. (+1/−1) lies 3.79 eV above the valence-band top and 0.80 eV below the conduction-band bottom. It takes more than one electron at once, but there the charge 0 lies 0.07 eV higher, so near that a negative U isn't shown.", "Counting from the valence-band top, the study from r²SCAN's energies, in the same gap, has (+1/0) at 3.11 eV; (0/−1) unsettled at 4.53 eV. That study's energy at a charge of 0 isn't plain r²SCAN's, whose self-interaction tends to spread a carrier. The trapped electron's energy is taken from its orbital, as calculated in the same structure without that carrier. Not all of that study's levels are settled.", "At a charge of +1, it has 1 O at 1.01 Å. At a charge of −1, it has 1 O at 0.98 Å, and one O atom has moved 0.9 Å towards it.", "With self-interaction taken out, the study in r²SCAN traps an electron 1.48 eV from the conduction-band bottom, at a charge of 0. Methods can differ by half an eV or more on such a carrier, even on one structure.", "In r²SCAN the lowest state at a charge of −1 came from the proton's own structure, and lies 0.60 eV below the best from the other starting structures. From +1 to that state the H stays bonded to O, and one Te–O bond lengthens from 2.12 to 2.78 Å.", "HSE06 often makes so wide a gap too narrow, by a few tenths of an eV or, in the widest, by over 2 eV, so levels may lie further from one edge or both than is given, and one just inside the true gap may be missed."]}, "run_times": {"this_property": ["Our DFT code, r²SCAN single point (9 atoms, 81 k-points): 8 s on 4 vCPUs (AMD EPYC).", "Our DFT code, HSE06 single point with band energies (9 atoms, 4×4×4 k-mesh, bands at 1 k-point): 14 s on 16 vCPUs (Intel Xeon).", "Our DFT code, r²SCAN single point with band energies (9 atoms, 6×6×6 k-mesh, bands at 4 k-points): 16 s on 4 vCPUs (Intel Xeon Platinum 8259CL).", "Our DFT code, r²SCAN DFPT Γ-point phonons, permittivity and Born charges with their ground state (9 atoms, 81 k-points, further k-points of its own for the field's response): 53 s on 4 vCPUs (Intel Xeon 6975P-C).", "pydefect, finite-size charge corrections, 18 runs: 2 to 3 s each on 4 vCPUs (AMD EPYC), summing to 51 s.", "Its runs, timed or not, include those on the perfect crystal, and the semilocal search for the defect's structures."]}}